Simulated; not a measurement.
{"series": "Wet etching by HCl, with 3 further water molecules: Zn(OH)(H₂O)₂ bound to a metal through O", "what_changes": "the group that leaves", "about": "These values are gathered from the members' own records, and the series may have further members that aren't given here. A pair of members is compared in the methods that have both. The methods disagree on it if two put it in opposite orders, each by more than any stated margin, and it's otherwise too close to tell if one is within that margin. Signs are counted likewise. A percentage is null where the mean size is within the margin. Agreement between methods doesn't show that they're right.", "quantities": [{"quantity": "the free-energy barrier at 25 °C, in kJ/mol, as the largest rise from the separate reactants, their complex or an intermediate", "methods_and_checks": ["Each cluster is a free molecule, whose name gives the bond that breaks after a dash, or as atoms 1 and 2 of its SMILES, and one step's rate isn't a film's etch rate. The functionals' values are def2-TZVPD single points by PySCF 2.15.1, in SMD water unless another continuum is named, on B3LYP-D4's structures, which a learned potential proposed, and with B3LYP-D4's vibrations. Any CCSD(T) is Psi4 1.11's DLPNO, with MP2's correction to the basis limit and ωB97M-V's solvation. The separate reactants are the cluster alone, and the etchant with its waters, each at 1 mol/L but for water, which is pure. Every method's barrier is along the path whose top is the lowest found by ωB97M-V, though it may start from a minimum beside that path, and every method's highest free energy is on that same path, which needn't be the lowest by the other methods. These calculations missed their check against measurements. ωB97M-V's barriers are 13 kJ/mol (17%) off on average for molecules in water, and order 49 of 53 clearly different pairs rightly, but its differences are about as far off as the measured ones are large. Against films' etch rates it's 27 kJ/mol (30%) off for Si, Ge and their compounds, and 44 (54%) too low for metals' oxides. It orders only 24 of 35 clear pairs of films rightly, and wrongly makes nitride faster than silica in dilute HF, and Ge slower than Si in H₂O₂.", "A metal starts with at most four neighbours here, fewer than it has in many solids, and so may react far more easily than its film. Its levels include its uptake of water, which is taken to be fast, so they aren't like for like with a nonmetal's. It can take up only the case's own few waters, which it shares with any second metal, so it may still have too few.", "The etchant's parts start together, and the cost of bringing them together from a dilute bath is left out."], "members": [{"member": "Zn(OH)(H₂O)₂–OIn(OH)₂(H₂O)", "note": "Binding first. Its zero leaves out the coming together of Cl⁻ and H₃O⁺ from a dilute bath, whose free energy is +22 kJ/mol by ωB97M-V at 1 mol/L, from three waters round each. The cluster's form has OH(In) and OH(In)(Zn) in place of the named form's O(In)(Zn) and OH₂(In), since none was found that is clearly lower by ωB97M-V.", "ωB97M-V": 41.3, "PBE0-D3(BJ)": 46.1, "r²SCAN-D4": 42.4, "LC-ωPBE-D3(BJ)": 46.4, "ωB97M-V in C-PCM": 40.1}, {"member": "Zn(OH)(H₂O)₂–OGa(OH)₂(H₂O)", "note": "Binding first. Its zero leaves out the coming together of Cl⁻ and H₃O⁺ from a dilute bath, whose free energy is +22 kJ/mol by ωB97M-V at 1 mol/L, from three waters round each. The cluster's form has OH(Ga) and OH(Ga)(Zn) in place of the named form's O(Ga)(Zn) and OH₂(Ga), since none was found that is clearly lower by ωB97M-V.", "ωB97M-V": 20.7, "PBE0-D3(BJ)": 31.8, "r²SCAN-D4": 21.7, "LC-ωPBE-D3(BJ)": 27.9, "ωB97M-V in C-PCM": 20.1}, {"member": "Zn(OH)(H₂O)₂–OZn(OH)(H₂O)₂", "note": "Binding first. Its zero leaves out the coming together of Cl⁻ and H₃O⁺ from a dilute bath, whose free energy is +22 kJ/mol by ωB97M-V at 1 mol/L, from three waters round each. The cluster's form has OH(Zn) and OH(Zn)(Zn) in place of the named form's O(Zn)(Zn) and OH₂(Zn), since none was found that is clearly lower by ωB97M-V.", "ωB97M-V": 42.2, "PBE0-D3(BJ)": 40.3, "r²SCAN-D4": 41.9, "LC-ωPBE-D3(BJ)": 42.9, "ωB97M-V in C-PCM": 42.4}, {"member": "Zn(OH)(H₂O)₂–OSn(OH)₃", "note": "Binding first. Its zero leaves out the coming together of Cl⁻ and H₃O⁺ from a dilute bath, whose free energy is +22 kJ/mol by ωB97M-V at 1 mol/L, from three waters round each.", "ωB97M-V": 30.1, "PBE0-D3(BJ)": 28.9, "r²SCAN-D4": 30.9, "LC-ωPBE-D3(BJ)": 32.1, "ωB97M-V in C-PCM": 29.7}], "agreement": {"margin": 4.0, "all methods": {"on_each_member's_sign": {"agree": 4, "disagree": 0}, "on_each_pair's_order": {"agree": 4, "disagree": 0, "too_close_to_tell": 2}}, "PBE0-D3(BJ) against ωB97M-V": {"on_each_member's_sign": {"agree": 4, "disagree": 0}, "on_each_pair's_order": {"agree": 4, "disagree": 0, "too_close_to_tell": 2}, "mean_difference": 3.2, "mean_absolute_difference_as_percent_of_the_mean_size": 14.1, "mean_absolute_difference_in_changes_between_members_as_percent_of_their_mean_size": 59.4}, "r²SCAN-D4 against ωB97M-V": {"on_each_member's_sign": {"agree": 4, "disagree": 0}, "on_each_pair's_order": {"agree": 5, "disagree": 0, "too_close_to_tell": 1}, "mean_difference": 0.65, "mean_absolute_difference_as_percent_of_the_mean_size": 2.4, "mean_absolute_difference_in_changes_between_members_as_percent_of_their_mean_size": 5.8}, "LC-ωPBE-D3(BJ) against ωB97M-V": {"on_each_member's_sign": {"agree": 4, "disagree": 0}, "on_each_pair's_order": {"agree": 5, "disagree": 0, "too_close_to_tell": 1}, "mean_difference": 3.75, "mean_absolute_difference_as_percent_of_the_mean_size": 11.2, "mean_absolute_difference_in_changes_between_members_as_percent_of_their_mean_size": 29.9}, "ωB97M-V in C-PCM against ωB97M-V": {"on_each_member's_sign": {"agree": 4, "disagree": 0}, "on_each_pair's_order": {"agree": 5, "disagree": 0, "too_close_to_tell": 1}, "mean_difference": -0.5, "mean_absolute_difference_as_percent_of_the_mean_size": 1.8, "mean_absolute_difference_in_changes_between_members_as_percent_of_their_mean_size": 5.8}}}, {"quantity": "the path's highest free energy above the separate reactants at 25 °C, in kJ/mol", "methods_and_checks": ["Each cluster is a free molecule, whose name gives the bond that breaks after a dash, or as atoms 1 and 2 of its SMILES, and one step's rate isn't a film's etch rate. The functionals' values are def2-TZVPD single points by PySCF 2.15.1, in SMD water unless another continuum is named, on B3LYP-D4's structures, which a learned potential proposed, and with B3LYP-D4's vibrations. Any CCSD(T) is Psi4 1.11's DLPNO, with MP2's correction to the basis limit and ωB97M-V's solvation. The separate reactants are the cluster alone, and the etchant with its waters, each at 1 mol/L but for water, which is pure. Every method's barrier is along the path whose top is the lowest found by ωB97M-V, though it may start from a minimum beside that path, and every method's highest free energy is on that same path, which needn't be the lowest by the other methods. These calculations missed their check against measurements. ωB97M-V's barriers are 13 kJ/mol (17%) off on average for molecules in water, and order 49 of 53 clearly different pairs rightly, but its differences are about as far off as the measured ones are large. Against films' etch rates it's 27 kJ/mol (30%) off for Si, Ge and their compounds, and 44 (54%) too low for metals' oxides. It orders only 24 of 35 clear pairs of films rightly, and wrongly makes nitride faster than silica in dilute HF, and Ge slower than Si in H₂O₂.", "A metal starts with at most four neighbours here, fewer than it has in many solids, and so may react far more easily than its film. Its levels include its uptake of water, which is taken to be fast, so they aren't like for like with a nonmetal's. It can take up only the case's own few waters, which it shares with any second metal, so it may still have too few.", "The etchant's parts start together, and the cost of bringing them together from a dilute bath is left out."], "members": [{"member": "Zn(OH)(H₂O)₂–OIn(OH)₂(H₂O)", "ωB97M-V": -59.5, "PBE0-D3(BJ)": -43.4, "r²SCAN-D4": -61.2, "LC-ωPBE-D3(BJ)": -48.6, "ωB97M-V in C-PCM": -82.9}, {"member": "Zn(OH)(H₂O)₂–OGa(OH)₂(H₂O)", "ωB97M-V": -55.4, "PBE0-D3(BJ)": -43.8, "r²SCAN-D4": -48.8, "LC-ωPBE-D3(BJ)": -43.5, "ωB97M-V in C-PCM": -72.4}, {"member": "Zn(OH)(H₂O)₂–OZn(OH)(H₂O)₂", "ωB97M-V": -52.6, "PBE0-D3(BJ)": -43.5, "r²SCAN-D4": -50.5, "LC-ωPBE-D3(BJ)": -42.7, "ωB97M-V in C-PCM": -68.2}, {"member": "Zn(OH)(H₂O)₂–OSn(OH)₃", "ωB97M-V": -132.6, "PBE0-D3(BJ)": -114.8, "r²SCAN-D4": -127.5, "LC-ωPBE-D3(BJ)": -122.7, "ωB97M-V in C-PCM": -152.3}], "agreement": {"margin": 4.0, "all methods": {"on_each_member's_sign": {"agree": 4, "disagree": 0}, "on_each_pair's_order": {"agree": 3, "disagree": 0, "too_close_to_tell": 3}}, "PBE0-D3(BJ) against ωB97M-V": {"on_each_member's_sign": {"agree": 4, "disagree": 0}, "on_each_pair's_order": {"agree": 3, "disagree": 0, "too_close_to_tell": 3}, "mean_difference": 13.7, "mean_absolute_difference_as_percent_of_the_mean_size": 18.2, "mean_absolute_difference_in_changes_between_members_as_percent_of_their_mean_size": 12.5}, "r²SCAN-D4 against ωB97M-V": {"on_each_member's_sign": {"agree": 4, "disagree": 0}, "on_each_pair's_order": {"agree": 5, "disagree": 0, "too_close_to_tell": 1}, "mean_difference": 3.02, "mean_absolute_difference_as_percent_of_the_mean_size": 5.2, "mean_absolute_difference_in_changes_between_members_as_percent_of_their_mean_size": 11.4}, "LC-ωPBE-D3(BJ) against ωB97M-V": {"on_each_member's_sign": {"agree": 4, "disagree": 0}, "on_each_pair's_order": {"agree": 5, "disagree": 0, "too_close_to_tell": 1}, "mean_difference": 10.6, "mean_absolute_difference_as_percent_of_the_mean_size": 14.2, "mean_absolute_difference_in_changes_between_members_as_percent_of_their_mean_size": 2.9}, "ωB97M-V in C-PCM against ωB97M-V": {"on_each_member's_sign": {"agree": 4, "disagree": 0}, "on_each_pair's_order": {"agree": 5, "disagree": 0, "too_close_to_tell": 1}, "mean_difference": -18.9, "mean_absolute_difference_as_percent_of_the_mean_size": 25.2, "mean_absolute_difference_in_changes_between_members_as_percent_of_their_mean_size": 10.7}}}, {"quantity": "the free energy of the whole reaction with the neutral reagent, between separate molecules with no explicit water at 25 °C, in kJ/mol", "methods_and_checks": ["Each cluster is a free molecule, whose name gives the bond that breaks after a dash, or as atoms 1 and 2 of its SMILES, and one step's rate isn't a film's etch rate. The functionals' values are def2-TZVPD single points by PySCF 2.15.1, in SMD water unless another continuum is named, on B3LYP-D4's structures, which a learned potential proposed, and with B3LYP-D4's vibrations. Any CCSD(T) is Psi4 1.11's DLPNO, with MP2's correction to the basis limit and ωB97M-V's solvation. The separate reactants are the cluster alone, and the etchant with its waters, each at 1 mol/L but for water, which is pure.", "Against eight measured equilibria, ωB97M-V's net reactions are 28 kJ/mol (109%) too favourable for the four in which HF replaces a borate's OH, and 6 (47%) off on average for the rest."], "members": [{"member": "Zn(OH)(H₂O)₂–OIn(OH)₂(H₂O)", "note": "The form of [OH][Zn](<-[OH2])(<-[OH2])[O][In]([OH])([OH])<-[OH2] that is used has OH(In) and OH(In)(Zn) in place of the named form's O(In)(Zn) and OH₂(In), since none was found that is clearly lower by ωB97M-V.", "ωB97M-V": -48.4, "PBE0-D3(BJ)": -44.6, "r²SCAN-D4": -39.9, "LC-ωPBE-D3(BJ)": -43.8, "CCSD(T)": -48.4, "ωB97M-V in C-PCM": -30.4}, {"member": "Zn(OH)(H₂O)₂–OGa(OH)₂(H₂O)", "note": "The form of [OH][Zn](<-[OH2])(<-[OH2])[O][Ga]([OH])([OH])<-[OH2] that is used has OH(Ga) and OH(Ga)(Zn) in place of the named form's O(Ga)(Zn) and OH₂(Ga), since none was found that is clearly lower by ωB97M-V.", "ωB97M-V": -42.1, "PBE0-D3(BJ)": -38.6, "r²SCAN-D4": -33.8, "LC-ωPBE-D3(BJ)": -38.0, "CCSD(T)": -43.0, "ωB97M-V in C-PCM": -24.2}, {"member": "Zn(OH)(H₂O)₂–OZn(OH)(H₂O)₂", "note": "The form of [OH][Zn](<-[OH2])(<-[OH2])[O][Zn]([OH])(<-[OH2])<-[OH2] that is used has OH(Zn) and OH(Zn)(Zn) in place of the named form's O(Zn)(Zn) and OH₂(Zn), since none was found that is clearly lower by ωB97M-V.", "ωB97M-V": -55.4, "PBE0-D3(BJ)": -49.2, "r²SCAN-D4": -42.7, "LC-ωPBE-D3(BJ)": -49.0, "CCSD(T)": -59.8, "ωB97M-V in C-PCM": -33.4}, {"member": "Zn(OH)(H₂O)₂–OSn(OH)₃", "ωB97M-V": -107.8, "PBE0-D3(BJ)": -107.2, "r²SCAN-D4": -101.2, "LC-ωPBE-D3(BJ)": -106.9, "CCSD(T)": -103.6, "ωB97M-V in C-PCM": -99.9}], "agreement": {"margin": 4.0, "all methods": {"on_each_member's_sign": {"agree": 4, "disagree": 0}, "on_each_pair's_order": {"agree": 5, "disagree": 0, "too_close_to_tell": 1}}, "PBE0-D3(BJ) against ωB97M-V": {"on_each_member's_sign": {"agree": 4, "disagree": 0}, "on_each_pair's_order": {"agree": 6, "disagree": 0}, "mean_difference": 3.52, "mean_absolute_difference_as_percent_of_the_mean_size": 5.6, "mean_absolute_difference_in_changes_between_members_as_percent_of_their_mean_size": 8.4}, "r²SCAN-D4 against ωB97M-V": {"on_each_member's_sign": {"agree": 4, "disagree": 0}, "on_each_pair's_order": {"agree": 5, "disagree": 0, "too_close_to_tell": 1}, "mean_difference": 9.02, "mean_absolute_difference_as_percent_of_the_mean_size": 14.2, "mean_absolute_difference_in_changes_between_members_as_percent_of_their_mean_size": 9.1}, "LC-ωPBE-D3(BJ) against ωB97M-V": {"on_each_member's_sign": {"agree": 4, "disagree": 0}, "on_each_pair's_order": {"agree": 6, "disagree": 0}, "mean_difference": 4.0, "mean_absolute_difference_as_percent_of_the_mean_size": 6.3, "mean_absolute_difference_in_changes_between_members_as_percent_of_their_mean_size": 8.3}, "CCSD(T) against ωB97M-V": {"on_each_member's_sign": {"agree": 4, "disagree": 0}, "on_each_pair's_order": {"agree": 6, "disagree": 0}, "mean_difference": -0.275, "mean_absolute_difference_as_percent_of_the_mean_size": 3.7, "mean_absolute_difference_in_changes_between_members_as_percent_of_their_mean_size": 13.1}, "ωB97M-V in C-PCM against ωB97M-V": {"on_each_member's_sign": {"agree": 4, "disagree": 0}, "on_each_pair's_order": {"agree": 5, "disagree": 0, "too_close_to_tell": 1}, "mean_difference": 16.4, "mean_absolute_difference_as_percent_of_the_mean_size": 25.9, "mean_absolute_difference_in_changes_between_members_as_percent_of_their_mean_size": 20.8}}}]}